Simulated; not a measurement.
{"formula": "Ti2RuAl", "space_group": "P4/mmm", "property": "optical response and colour of a metal", "method": {"name": "r²SCAN", "program": "dft", "known_error": "In our tests on 21 metals, its reflectance near 633 nm missed the measured one by 4 percentage points in the median, but by 19 to 28 in copper, TiN and AuAl₂, and in an earlier test by 38 in VN."}, "notes": ["The spectrum is that of independent particles, without local fields or spin–orbit coupling. The free electrons' damping isn't calculated, but taken as 0.1 eV. The transitions between bands are smeared by 0.1 eV, and their lifetimes, which would smooth peaks and dips, are left out.", "A reflectance is a flat surface's at normal incidence, and the colour is that of its mirror reflection in daylight. They and ε are means over polarisations. The film is free-standing and has that mean ε, and the sunlight is AM1.5G. The sphere is far smaller than the wavelength, and a value for a range is a mean over photon energy. The dip is the lowest clear local minimum from 390 to 750 nm, and its place is only rough.", "These are the figures of the magnetic order that is given, and can change much with that order. The plasma energy and colour can be far off if the moments are false.", "The lowest plasmon is taken as the first energy at which ε₁ rises through zero with an ε₂ under 2, or under 5 if that zero is sharp. The strongest peak of energy loss can lie far higher. Over 8 eV ε₁ often grazes zero, so the plasmon can be many eV wide, and another zero could have counted. Its energy hasn't been tested against measurement."], "caution": "The crystal's structure or ground state is in some doubt; see the notes after the results.", "values": {"unscreened_plasma_energy_of_free_electrons_eV": 3.04, "least_unscreened_plasma_energy_over_polarisations_eV": 2.33, "polarisation_of_plasmon_and_onset": "across c", "lowest_plasmon_eV": 15.97, "interband_onset_eV": null, "reflectance_percent": {"450 nm": 53, "550 nm": 54, "633 nm": 55, "650 nm": 55}, "permittivity_at_633_nm": {"ε1": 7.2, "ε2": 26}, "dip_in_reflectance": {"wavelength_nm": 410, "reflectance_percent": 51}, "interband_ε2": {"0.5 eV": 46, "0.75 eV": 41, "1 eV": 32, "1.25 eV": 32, "1.5 eV": 32, "2 eV": 26, "3 eV": 20, "5 eV": 8.9}, "colour_CIELAB": {"L*": 79, "a*": 0, "b*": 1, "C*": 1}, "sunlight_absorbed_by_an_opaque_piece_percent": 43, "daylight_through_a_10_nm_film_percent": 17, "width_of_hyperbolic_range_eV": 0.0, "absorption_of_a_small_sphere_in_water_um2_per_um3": {"400 to 700 nm": 10, "700 to 1350 nm": 3.7}, "mean_interband_ε2_from_800_to_2500_nm": 36}, "structure": {"cell": {"a": 3.14, "c": 6.144}, "sites": [["Ti", "2g", 0, 0, 0.2375], ["Ru", "1c", 0.5, 0.5, 0], ["Al", "1d", 0.5, 0.5, 0.5]], "relaxed_in": "r²SCAN", "starting_structure": "a calculated one from the Alexandria database"}, "ground_state": {"method": "r²SCAN", "program": "dft", "energy_above_hull_meV_per_atom": 92, "magnetic_order": "antiferromagnetic", "kind_of_order_is_decided_in_this_method": false}, "notes_on_the_results": {"notes": ["The free electrons' plasma energy is 3.04 eV (3.3 across c and 2.3 along c). The plasmon is given for light polarised across c, where the crystal conducts best. That polarisation's ε₁ first rises through zero at 0.59 eV, but with an ε₂ of 47 that is too damped to count as a plasmon. The lowest zero that is sharp, or has little loss, is the plasmon at 15.97 eV.", "For light polarised across c, the ε₂ of the transitions between bands is already over 1 at 0.3 eV, the lowest energy that is looked at, so no onset is given. A clear window, in which it stays under 1 just above the plasmon, is looked for only where the plasmon lies under 5 eV.", "The absorption of a small sphere of it in water has no strong, clear peak between 0.5 and 5 eV, but rises to 55 μm² per μm³ by 5 eV. The sphere's plasmon needs ε₁ near −3.5 and a small ε₂.", "From 0.35 eV to 0.59 eV, ε₁ is negative for one polarisation and positive for another. But to count as hyperbolic it has to be larger in size than ε₂ in both, and no such range is 0.05 eV wide. Within that stretch it comes nearest at 0.43 eV, where ε is −18 + 60i across c and 17 + 55i along c.", "The remaining notes are on the crystal's structure and ground state.", "The magnetic order is undecided, since the lowest states are too close to rank with confidence. Only some starts reach its moments, and DFT often gives such a metal moments that the real one lacks, so this one's may not be real."]}, "run_times": {"this_property": ["r²SCAN single point with independent-particle optics (8 atoms, 1,734 k-points, 867-point k-mesh for the optics, 112 bands, k·p interpolation between the k-points, spin-polarised): 61 s on 16 vCPUs (Intel Xeon)."]}}